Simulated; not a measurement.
{"material": "KNbO₃/LaGa₀.₂₅Sc₀.₇₅O₃ on SrTiO₃(001)", "family": "junctions of perovskite oxides", "design": {"substrate": "SrTiO3", "face": "001", "first": "KNbO3", "second": "LaGa0.25Sc0.75O3"}, "junction": "KNbO₃/LaGa₀.₂₅Sc₀.₇₅O₃ on SrTiO₃(001)", "structure": "perovskite", "substrate": "SrTiO₃", "face": "(001)", "method": {"program": "dft", "version": "0.2.0 for most permittivities and relaxations of superlattices", "settings": "PAW at 520 eV. Each layer is relaxed in r²SCAN as a strained bulk crystal. Its band edges are those of a dielectric-dependent hybrid, which is PBE0 with its share of exact exchange set once to the inverse of the layer's electronic permittivity in r²SCAN. r²SCAN adds the shifts from a finer k-mesh and from spin–orbit coupling. The potentials at the atoms of an r²SCAN superlattice line up the two layers, whose middles are held while the interfaces relax, and the barriers are the mean of its two interfaces'."}, "check_against_measurements": {"summary": "The barrier for holes was compared with five measured junctions (Schafranek et al., 2011; Treske et al., 2015; Baniecki et al., 2017; Kim et al., 2019; Hoffmann et al., 2026), which are too few for a verdict. Two of the five are photoemission values that their authors think 0.3 and 0.4 eV too small, and two more junctions were left out since laboratories disagree. Its mean error was 0.58 eV in a value, more than the measured values' mean size of 0.34 eV, and 0.43 eV in a change between two junctions, which beats predicting no change (0.73 eV) only through one of the five. Two barriers calculated as 1.1 eV were measured as 0.16 and 0.30 eV, and one calculated as −0.54 eV as 0.15 eV. HSE06, which hadn't been chosen beforehand, did better on the same five, with 0.37 eV in a value and 0.16 eV in a change. The barrier for electrons did worse than predicting no change, with a mean error of 1.2 eV on six junctions, whose values were derived from valence offsets and gaps, or from tunnelling fits that their authors call underestimates (Kim et al., 2017 and 2019; Cho et al., 2021). Alloys and the gaps are unchecked.", "properties": {"barrier for holes": {"bar": "missed, with too few cases, an error in a change of 0.43 eV, against a bar of 0.35 and 0.73 for predicting no change, and an error in a value of 0.58 eV, against a bar of 0.17", "least_change_taken_as_resolved": "0.75 eV"}}, "failed": {"barrier for electrons": "an error in a change of 0.83 eV, against a bar of 0.13 and 0.27 for predicting no change"}}, "warnings": "An alloy is one small ordered cell, the interfaces are undoped, and the atoms don't vibrate. Whether a layer could be grown, or would relax its strain, separate or take another structure, is untested. Each bulk layer keeps a centre of inversion, so a ferroelectric is calculated unpolarised. The superlattice's free planes can polarise. In five junctions with a titanate, barring their moves in the plane changed the r²SCAN line-up by up to 0.05 eV. Relaxed in the DFT code's r²SCAN, eleven alloys' lattice constants lay from 0.1% below to 0.8% above the interpolated ones, so an alloy's strains can be out by that much. Two B cations in equal amounts are in rock-salt order, whose gap may be far from a random alloy's. The layers share an AO plane at one interface and a BO₂ plane at the other, and the barriers are the mean of the two. Those planes leave no charge even where the cations' valences differ, so any electron gas is left out.", "definitions": "The barrier for electrons is the second layer's conduction edge less the first's, and that for holes is the first's valence edge less the second's. Of the four methods, the last is the result, and the only one that the check against measurements speaks of. The substrate only sets the lattice in the plane. Strain is positive under tension, against a lattice that in an alloy is interpolated linearly between calculated ones.", "barriers_from_the_first_layer_into_the_second_eV": {"r²SCAN": {"electrons": 2.974, "holes": -0.304}, "HSE06": {"electrons": 3.409, "holes": -0.29}, "dielectric-dependent hybrid": {"electrons": 3.454, "holes": -0.078}, "that hybrid with spin–orbit coupling": {"electrons": 3.499, "holes": -0.077}}, "calculated_alignment": "between straddling and staggered, as one barrier is under 0.1 eV", "layers": [{"material": "KNbO₃", "is_an_ordered_model_of_an_alloy": false, "strains_along_the_cell_vectors_in_the_plane_percent": [-2.26, -2.26], "principal_strains_in_the_plane_percent": [-2.26, -2.26], "strain_along_the_growth_percent": 0.91, "mean_bonds_A": {"Nb–O": 1.974}, "mean_B_O_B_angles_degrees": {"in the plane": 179.7, "across the plane": 179.9}, "electronic_permittivity_r2scan": 5.63, "share_of_exact_exchange": 0.178, "orbitals_of_the_edges_r2scan": {"valence": {"O 2p": 0.999}, "conduction": {"Nb 4d": 1.0}}, "gap_eV": {"r²SCAN": 2.002, "HSE06": 2.894, "dielectric-dependent hybrid": 3.028, "that hybrid with spin–orbit coupling": 2.983}, "structure_before_relaxing_A": {"symbols": ["O", "O", "O", "O", "O", "O", "O", "O", "O", "O", "O", "O", "Nb", "Nb", "Nb", "Nb", "K", "K", "K", "K"], "cell": [[5.524, 0.0, 0.0], [0.0, 5.524, 0.0], [0.0, 0.0, 8.102603]], "positions": [[1.2429, 1.5191, -0.202594], [4.0049, 1.2429, 0.202594], [1.5191, 4.2811, -0.202594], [4.2811, 4.0049, 0.202594], [0.276161, 0.0, 2.025651], [2.485839, 2.762, 2.025651], [1.2429, 1.5191, 4.253895], [4.0049, 1.2429, 3.848708], [1.5191, 4.2811, 4.253895], [4.2811, 4.0049, 3.848708], [-0.276161, 0.0, 6.076952], [3.038161, 2.762, 6.076952], [0.0, 0.0, 0.0], [2.762, 2.762, 0.0], [0.0, 0.0, 4.051302], [2.762, 2.762, 4.051302], [2.762, 0.0, 2.025651], [0.0, 2.762, 2.025651], [2.762, 0.0, 6.076952], [0.0, 2.762, 6.076952]]}, "structure_after_relaxing_A": {"symbols": ["O", "O", "O", "O", "O", "O", "O", "O", "O", "O", "O", "O", "Nb", "Nb", "Nb", "Nb", "K", "K", "K", "K"], "cell": [[5.524, 0.0, 0.0], [0.0, 5.524, 0.0], [0.0, 0.0, 8.064634]], "positions": [[1.378053, 1.383935, 8.0637], [4.140053, 1.378065, 0.000934], [1.383947, 4.145935, 8.0637], [4.145947, 4.140065, 0.000934], [0.001094, 0.00026, 2.016159], [2.760906, 2.76226, 2.016159], [1.378053, 1.383935, 4.033251], [4.140053, 1.378065, 4.031383], [1.383947, 4.145935, 4.033251], [4.145947, 4.140065, 4.031383], [5.522906, -0.00026, 6.048476], [2.763094, 2.76174, 6.048476], [0.0, -0.0, 0.0], [2.762, 2.762, 0.0], [0.0, -0.0, 4.032317], [2.762, 2.762, 4.032317], [2.762119, 2.6e-05, 2.016159], [-0.000119, 2.762026, 2.016159], [2.761881, -2.6e-05, 6.048476], [0.000119, 2.761974, 6.048476]]}}, {"material": "LaGa₀.₂₅Sc₀.₇₅O₃", "is_an_ordered_model_of_an_alloy": true, "strains_along_the_cell_vectors_in_the_plane_percent": [-2.7, -2.7], "principal_strains_in_the_plane_percent": [-2.7, -2.7], "strain_along_the_growth_percent": 2.57, "mean_bonds_A": {"Ga–O": 1.994, "Sc–O": 2.071}, "mean_B_O_B_angles_degrees": {"in the plane": 150.2, "across the plane": 154.1}, "electronic_permittivity_r2scan": 4.65, "share_of_exact_exchange": 0.215, "orbitals_of_the_edges_r2scan": {"valence": {"O 2p": 0.965, "Sc 3p": 0.006, "La 5p": 0.01, "La 5d": 0.013, "La 4f": 0.006}, "conduction": {"O 2p": 0.043, "Sc 3d": 0.544, "La 5d": 0.144, "La 4f": 0.266}}, "gap_eV": {"r²SCAN": 4.672, "HSE06": 6.013, "dielectric-dependent hybrid": 6.404, "that hybrid with spin–orbit coupling": 6.405}, "structure_before_relaxing_A": {"symbols": ["O", "O", "O", "O", "O", "O", "O", "O", "O", "O", "O", "O", "Ga", "Sc", "Sc", "Sc", "La", "La", "La", "La"], "cell": [[5.524, 0.0, 0.0], [0.0, 5.524, 0.0], [0.0, 0.0, 8.160683]], "positions": [[1.2429, 1.5191, -0.20403], [4.0049, 1.2429, 0.20403], [1.5191, 4.2811, -0.20403], [4.2811, 4.0049, 0.20403], [0.276183, 0.0, 2.040171], [2.485817, 2.762, 2.040171], [1.2429, 1.5191, 4.284371], [4.0049, 1.2429, 3.876312], [1.5191, 4.2811, 4.284371], [4.2811, 4.0049, 3.876312], [-0.276183, 0.0, 6.120512], [3.038183, 2.762, 6.120512], [0.0, 0.0, 0.0], [2.762, 2.762, 0.0], [0.0, 0.0, 4.080341], [2.762, 2.762, 4.080341], [2.762, 0.0, 2.040171], [0.0, 2.762, 2.040171], [2.762, 0.0, 6.120512], [0.0, 2.762, 6.120512]]}, "structure_after_relaxing_A": {"symbols": ["O", "O", "O", "O", "O", "O", "O", "O", "O", "O", "O", "O", "Ga", "Sc", "Sc", "Sc", "La", "La", "La", "La"], "cell": [[5.524, 0.0, 0.0], [0.0, 5.524, 0.0], [0.032349, 0.004628, 8.234646]], "positions": [[1.168551, 1.554651, 7.876806], [3.98898, 1.146023, 0.364974], [1.567369, 4.382605, 7.869672], [4.387798, 3.973977, 0.35784], [0.47666, 0.104376, 2.019419], [2.315481, 2.865012, 2.047647], [1.102831, 1.679006, 4.518462], [3.864344, 1.086456, 3.715265], [1.692005, 4.442173, 4.519381], [4.453518, 3.849622, 3.716184], [5.079689, -0.099748, 6.215227], [3.240868, 2.663617, 6.186999], [-0.0, 0.0, 0.0], [2.762, 2.762, 0.0], [0.016174, 0.002314, 4.117323], [2.778174, 2.764314, 4.117323], [2.829814, -0.176269, 2.026567], [-0.039383, 2.569562, 2.016209], [2.726535, 0.180897, 6.20808], [0.071732, 2.959066, 6.218437]]}}], "superlattice": {"thicknesses_A": {"KNbO₃": 22.2, "LaGa₀.₂₅Sc₀.₇₅O₃": 26.8}, "atoms_held": [1, 3, 6, 8, 11, 14, 17, 20, 23, 26, 29, 31, 34, 36, 39, 42, 45, 48, 51, 53, 56, 59, 63, 66, 70, 73, 76, 79, 82, 85, 89, 92, 95, 98, 102, 105, 108, 111, 115, 118], "structure_before_relaxing_A": {"symbols": ["O", "O", "O", "O", "O", "O", "O", "O", "O", "O", "O", "O", "O", "O", "O", "O", "O", "O", "O", "O", "O", "O", "O", "O", "O", "O", "O", "O", "O", "O", "O", "O", "O", "Nb", "Nb", "Nb", "Nb", "Nb", "Nb", "Nb", "Nb", "Nb", "Nb", "Nb", "K", "K", "K", "K", "K", "K", "K", "K", "K", "K", "K", "O", "O", "O", "O", "O", "O", "O", "O", "O", "O", "O", "O", "O", "O", "O", "O", "O", "O", "O", "O", "O", "O", "O", "O", "O", "O", "O", "O", "O", "O", "O", "O", "O", "O", "O", "O", "O", "O", "O", "Ga", "Ga", "Ga", "Sc", "Sc", "Sc", "Sc", "Sc", "Sc", "Sc", "Sc", "Sc", "Sc", "La", "La", "La", "La", "La", "La", "La", "La", "La", "La", "La", "La", "La"], "cell": [[5.524, 0.0, 0.0], [0.0, 5.524, 0.0], [0.105134, 0.015041, 48.940343]], "positions": [[1.483187, 1.398976, 48.939409], [1.378053, 1.383935, 8.0637], [1.378053, 1.383935, 16.128334], [4.140053, 1.378065, 8.065568], [4.140053, 1.378065, 16.130202], [1.489081, 4.160976, 48.939409], [1.383947, 4.145935, 8.0637], [1.383947, 4.145935, 16.128334], [4.145947, 4.140065, 8.065568], [4.145947, 4.140065, 16.130202], [5.525094, 5.52426, 2.016159], [5.525094, 5.52426, 10.080793], [5.525094, 5.52426, 18.145427], [2.760906, 2.76226, 2.016159], [2.760906, 2.76226, 10.080793], [2.760906, 2.76226, 18.145427], [1.378053, 1.383935, 4.033251], [1.378053, 1.383935, 12.097885], [1.378053, 1.383935, 20.162519], [4.140053, 1.378065, 4.031383], [4.140053, 1.378065, 12.096017], [4.140053, 1.378065, 20.160651], [1.383947, 4.145935, 4.033251], [1.383947, 4.145935, 12.097885], [1.383947, 4.145935, 20.162519], [4.145947, 4.140065, 4.031383], [4.145947, 4.140065, 12.096017], [4.145947, 4.140065, 20.160651], [5.522906, 5.52374, 6.048476], [5.522906, 5.52374, 14.11311], [2.763094, 2.76174, 6.048476], [2.763094, 2.76174, 14.11311], [2.763094, 2.76174, 22.177744], [0.0, 0.0, -0.0], [5.524, 5.524, 8.064634], [5.524, 5.524, 16.129268], [2.762, 2.762, 8.064634], [2.762, 2.762, 16.129268], [5.524, 5.524, 4.032317], [5.524, 5.524, 12.096951], [5.524, 5.524, 20.161585], [2.762, 2.762, 4.032317], [2.762, 2.762, 12.096951], [2.762, 2.762, 20.161585], [2.762119, 5.524026, 2.016159], [2.762119, 5.524026, 10.080793], [2.762119, 5.524026, 18.145427], [5.523881, 2.762026, 2.016159], [5.523881, 2.762026, 10.080793], [5.523881, 2.762026, 18.145427], [2.761881, 5.523974, 6.048476], [2.761881, 5.523974, 14.11311], [5.524119, 2.761974, 6.048476], [5.524119, 2.761974, 14.11311], [5.524119, 2.761974, 22.177744], [1.144289, 1.55118, 23.878565], [1.176638, 1.555808, 32.113211], [1.208987, 1.560436, 40.347857], [3.997067, 1.14718, 24.601379], [4.029416, 1.151808, 32.836025], [4.061765, 1.156436, 41.070671], [3.98898, 1.146023, 0.364974], [1.543107, 4.379134, 23.871431], [1.575456, 4.383762, 32.106077], [1.607805, 4.38839, 40.340723], [4.395885, 3.975134, 24.594245], [4.428234, 3.979762, 32.828891], [4.460583, 3.98439, 41.063537], [4.387798, 3.973977, 0.35784], [0.484747, 0.105533, 26.255824], [0.517096, 0.110161, 34.49047], [0.549445, 0.114789, 42.725116], [2.323568, 2.866169, 26.284052], [2.355917, 2.870797, 34.518698], [2.388266, 2.875425, 42.753344], [1.110918, 1.680163, 28.754867], [1.143267, 1.684791, 36.989513], [1.175616, 1.689419, 45.224159], [3.872431, 1.087613, 27.95167], [3.90478, 1.092241, 36.186316], [3.937129, 1.096869, 44.420962], [1.700092, 4.44333, 28.755786], [1.732441, 4.447958, 36.990432], [1.76479, 4.452586, 45.225078], [4.461605, 3.850779, 27.952589], [4.493954, 3.855407, 36.187235], [4.526303, 3.860035, 44.421881], [5.055427, 5.420781, 22.216986], [5.087776, 5.425409, 30.451632], [5.120125, 5.430037, 38.686278], [5.152474, 5.434665, 46.920924], [3.248955, 2.664774, 30.423404], [3.281304, 2.669402, 38.65805], [3.313653, 2.67403, 46.892696], [5.532087, 5.525157, 24.236405], [5.564436, 5.529785, 32.471051], [5.596785, 5.534413, 40.705697], [2.770087, 2.763157, 24.236405], [2.802436, 2.767785, 32.471051], [2.834785, 2.772413, 40.705697], [2.762, 2.762, -0.0], [5.548261, 5.527471, 28.353728], [5.58061, 5.532099, 36.588374], [5.612959, 5.536727, 44.82302], [2.786261, 2.765471, 28.353728], [2.81861, 2.770099, 36.588374], [2.850959, 2.774727, 44.82302], [2.837901, 5.348888, 26.262972], [2.87025, 5.353516, 34.497618], [2.902599, 5.358144, 42.732264], [5.492704, 2.570719, 26.252614], [5.525053, 2.575347, 34.48726], [5.557402, 2.579975, 42.721906], [2.702273, 0.177426, 22.209839], [2.734622, 0.182054, 30.444485], [2.766971, 0.186682, 38.679131], [2.79932, 0.19131, 46.913777], [0.079819, 2.960223, 30.454842], [0.112168, 2.964851, 38.689488], [0.144517, 2.969479, 46.924134]]}, "structure_after_relaxing_A": {"symbols": ["O", "O", "O", "O", "O", "O", "O", "O", "O", "O", "O", "O", "O", "O", "O", "O", "O", "O", "O", "O", "O", "O", "O", "O", "O", "O", "O", "O", "O", "O", "O", "O", "O", "Nb", "Nb", "Nb", "Nb", "Nb", "Nb", "Nb", "Nb", "Nb", "Nb", "Nb", "K", "K", "K", "K", "K", "K", "K", "K", "K", "K", "K", "O", "O", "O", "O", "O", "O", "O", "O", "O", "O", "O", "O", "O", "O", "O", "O", "O", "O", "O", "O", "O", "O", "O", "O", "O", "O", "O", "O", "O", "O", "O", "O", "O", "O", "O", "O", "O", "O", "O", "Ga", "Ga", "Ga", "Sc", "Sc", "Sc", "Sc", "Sc", "Sc", "Sc", "Sc", "Sc", "Sc", "La", "La", "La", "La", "La", "La", "La", "La", "La", "La", "La", "La", "La"], "cell": [[5.524, 0.0, 0.0], [0.0, 5.524, 0.0], [0.105134, 0.015041, 48.940343]], "positions": [[1.277008, 1.517513, 48.505542], [1.378053, 1.383935, 8.0637], [1.380735, 1.380626, 16.110521], [4.140053, 1.378065, 8.065568], [4.14623, 1.395931, 16.147275], [1.603107, 4.366172, 48.492685], [1.383947, 4.145935, 8.0637], [1.371566, 4.13573, 16.112705], [4.145947, 4.140065, 8.065568], [4.122, 4.15478, 16.13914], [5.64568, 5.535998, 1.97427], [5.525094, 5.52426, 10.080793], [5.560342, 5.516309, 18.136757], [2.667669, 2.772542, 2.092433], [2.760906, 2.76226, 10.080793], [2.701015, 2.765891, 18.156134], [1.362712, 1.386742, 4.083791], [1.378053, 1.383935, 12.097885], [1.256023, 1.480784, 20.272948], [4.154637, 1.386046, 4.006346], [4.140053, 1.378065, 12.096017], [3.926463, 1.156974, 20.110838], [1.370515, 4.155196, 4.080857], [1.383947, 4.145935, 12.097885], [1.579443, 4.326429, 20.356704], [4.134, 4.174054, 4.007213], [4.145947, 4.140065, 12.096017], [4.330023, 3.945829, 20.081596], [5.504894, 5.524399, 6.050402], [5.522906, 5.52374, 14.11311], [2.775324, 2.765258, 6.079889], [2.763094, 2.76174, 14.11311], [2.93822, 2.675014, 22.100698], [-0.049297, 0.015337, 0.065563], [5.524, 5.524, 8.064634], [5.525478, 5.508324, 16.147287], [2.762, 2.762, 8.064634], [2.758258, 2.748125, 16.10556], [5.549665, 5.491437, 4.106173], [5.524, 5.524, 12.096951], [5.489413, 5.585747, 20.210942], [2.774791, 2.726839, 3.989544], [2.762, 2.762, 12.096951], [2.792407, 2.833371, 20.150466], [2.781185, 5.500114, 2.041832], [2.762119, 5.524026, 10.080793], [2.745759, 5.522978, 18.104819], [5.505909, 2.741818, 2.041208], [5.523881, 2.762026, 10.080793], [5.527456, 2.748882, 18.105744], [2.767656, 5.51762, 6.062513], [2.761881, 5.523974, 14.11311], [5.525836, 2.754304, 6.063165], [5.524119, 2.761974, 14.11311], [5.565903, 2.837441, 22.323273], [1.317481, 1.415377, 24.055115], [1.176638, 1.555808, 32.113211], [1.208574, 1.559915, 40.338745], [4.070137, 1.158286, 24.489055], [4.029416, 1.151808, 32.836025], [4.057924, 1.158585, 41.047519], [3.964331, 1.14604, -0.006795], [1.608345, 4.387619, 23.991632], [1.575456, 4.383762, 32.106077], [1.604294, 4.386978, 40.330119], [4.377365, 4.038091, 24.593308], [4.428234, 3.979762, 32.828891], [4.454703, 3.98609, 41.041212], [4.395011, 3.957454, -0.008916], [0.459293, 0.089711, 26.304183], [0.517096, 0.110161, 34.49047], [0.528618, 0.106964, 42.675828], [2.36909, 2.87301, 26.295397], [2.355917, 2.870797, 34.518698], [2.396253, 2.875486, 42.715133], [1.119347, 1.690983, 28.747609], [1.143267, 1.684791, 36.989513], [1.14413, 1.712244, 45.108713], [3.869944, 1.081224, 27.964415], [3.90478, 1.092241, 36.186316], [3.912109, 1.07314, 44.41234], [1.71871, 4.45474, 28.755283], [1.732441, 4.447958, 36.990432], [1.791452, 4.483867, 45.110393], [4.500528, 3.830039, 27.972369], [4.493954, 3.855407, 36.187235], [4.54996, 3.830593, 44.421351], [5.263157, 5.514885, 22.118042], [5.093804, 5.430671, 30.459902], [5.120125, 5.430037, 38.686278], [5.224711, 5.462171, 46.827452], [3.253914, 2.667946, 30.428738], [3.281304, 2.669402, 38.65805], [3.238894, 2.68971, 46.820244], [5.603983, 5.501223, 24.333205], [5.564436, 5.529785, 32.471051], [5.589133, 5.534883, 40.679852], [2.781118, 2.765494, 24.251115], [2.802436, 2.767785, 32.471051], [2.836023, 2.77329, 40.683333], [2.749677, 2.793229, -0.004434], [5.550761, 5.534039, 28.371159], [5.58061, 5.532099, 36.588374], [5.621042, 5.532859, 44.746155], [2.80532, 2.776348, 28.360365], [2.81861, 2.770099, 36.588374], [2.83701, 2.776668, 44.769548], [2.839296, 5.38697, 26.247967], [2.87025, 5.353516, 34.497618], [2.887712, 5.359778, 42.696273], [5.526129, 2.601129, 26.241366], [5.525053, 2.575347, 34.48726], [5.563421, 2.581711, 42.686207], [2.743435, 0.145127, 22.40172], [2.738402, 0.18754, 30.446531], [2.766971, 0.186682, 38.679131], [2.82811, 0.191017, 46.820295], [0.086328, 2.962881, 30.449926], [0.112168, 2.964851, 38.689488], [0.092272, 2.943059, 46.823154]]}}, "run_times": ["r²SCAN relaxation of a strained layer in the DFT code, 4 runs (20 atoms): 18 to 84 s each on 16 vCPUs (AMD EPYC).", "r²SCAN bands and permittivity of a strained layer in the DFT code, 2 runs (20 atoms): 104 to 168 s each on 16 vCPUs (Intel Xeon).", "r²SCAN, HSE06, dielectric-dependent hybrid and spin–orbit levels of a strained layer in the DFT code, 2 runs (20 atoms): 104 to 220 s each on 16 vCPUs (AMD EPYC, Intel Xeon).", "r²SCAN relaxation of the superlattice (120 atoms): 484 s on 16 vCPUs (Intel Xeon)."]}